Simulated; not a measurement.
{"formula": "MnCrV4O12", "space_group": "P1", "property": "magnetic ground state among collinear orders", "method": {"name": "r²SCAN+U (U = 1.7 eV on Mn, 1 eV on Cr and 1 eV on V)", "program": "dft", "known_error": "On oxides and halides with a U in our tests, it told rightly whether a magnet has a net moment or is an antiferromagnet in 158 of 184, missed measured ordered moments by 0.3 μB on average, and gave an order to 10 of 11 that really have none. Its competing phases and elements may have used one too. Put on one zero, their energies agreed within 0.13 meV per atom in nine of ten, but about one magnetic run in fifty ended in another state."}, "notes": ["The moments are spins alone, and a site's is that within a sphere whose radius is about 0.4 of its atom's shortest bond.", "A label such as V1 counts that element's sites, in the structure's order.", "In our tests on oxides, the gap in r²SCAN with a U missed measured ones by 0.5 eV on average, and was about as often too wide as too narrow.", "With a U, an order of the d orbitals can distort a crystal far more than it really does."], "caution": "Some of these results are doubtful; see the notes after them.", "values": {"magnetic_order": "antiferromagnetic", "kind_of_order_is_decided_in_this_method": false, "net_moment_μB_per_formula_unit": 0.0, "site_moments_μB": {"Mn": [4.03, -4.03], "Cr": [2.43, -2.43], "V1": [0.03, -0.03], "V2": [0.7, -0.7], "V4": [0.13, -0.13], "V3": [0.09, -0.09], "O6": [0.05, -0.05]}, "list_of_orders_from_another_structure_or_filling": [{"order": "parallel spins", "energy_meV_per_magnetic_atom": 0}, {"order": "the ground state's order (spins opposed in none of the Cr–Mn pairs at 3.27 Å and half at 5.64 Å)", "energy_meV_per_magnetic_atom": 9.9}, {"order": "spins opposed in none of the Cr–Mn pairs at 3.27 Å and all at 5.64 Å", "energy_meV_per_magnetic_atom": 19.3}, {"order": "Cr opposed to Mn (spins opposed in all of the Cr–Mn pairs at 3.27 Å and all at 5.64 Å)", "energy_meV_per_magnetic_atom": 21}]}, "structure": {"cell": {"a": 5.746, "b": 6.678, "c": 6.763, "alpha": 83.78, "beta": 75.41, "gamma": 74.63}, "sites": [["Mn", "1a", 0, 0, 0], ["Cr", "1a", 0.496, 0.8293, 0.1708], ["V", "1a", 0.4803, 0.3041, 0.2961], ["V", "1a", 0.4895, 0.7136, 0.6928], ["V", "1a", 0.9824, 0.5261, 0.8861], ["V", "1a", 0.9934, 0.1184, 0.4721], ["O", "1a", 0.1262, 0.9465, 0.2836], ["O", "1a", 0.1848, 0.2931, 0.4412], ["O", "1a", 0.2741, 0.5454, 0.7493], ["O", "1a", 0.3955, 0.8718, 0.9062], ["O", "1a", 0.4633, 0.5416, 0.1888], ["O", "1a", 0.537, 0.823, 0.4516], ["O", "1a", 0.5754, 0.1137, 0.1258], ["O", "1a", 0.6876, 0.2509, 0.4582], ["O", "1a", 0.7888, 0.5445, 0.7243], ["O", "1a", 0.854, 0.7321, 0.05], ["O", "1a", 0.9905, 0.9956, 0.6956], ["O", "1a", 0.9994, 0.3006, 0.0223]], "relaxed_in": "r²SCAN+U (U = 1.7 eV on Mn, 1 eV on Cr and 1 eV on V)", "starting_structure": "a calculated one from the Alexandria database"}, "ground_state": {"method": "r²SCAN+U", "program": "dft", "energy_above_hull_meV_per_atom": 46}, "notes_on_the_results": {"notes": ["By their coarse meshes of k-points, the list's energies can be several meV off.", "The runs in the list of orders had another structure, spin state or filling of the orbitals than the ground state, so their energies don't measure the coupling of its spins.", "The crystal's relaxation began in space group C2 with 18 atoms in the primitive cell, and didn't keep that symmetry.", "The magnetic order is undecided, since the lowest states are too close to rank with confidence. One of them has a net moment of 9.0 μB per formula unit, and the values are for another. Spins are parallel out to 5.32 Å, and opposed in all of the Mn–V2 pairs at 5.40 Å and in all of the Cr–Mn pairs at 5.62 Å. The pairs that O bridges at over 140° are Cr–O–V at 3.52 Å (148°), all parallel.", "This is the lowest state found from 18 collinear starts. The list's distances and energies, per magnetic atom, are from rougher runs with fewer k-points, on the structure to which parallel spins first relaxed. With the two compared states relaxed and with the full k-points, this state lies 0.9 meV per magnetic atom below parallel spins. The list leaves out further states, from +31 up. The atoms that count as magnetic here are all of the Mn, all of the Cr and 1/4 of the V.", "This order ends lower than in the list, after a relaxation that strains the crystal by up to 1.3% and shifts atoms by up to 0.09 Å.", "Parallel spins gain 9.9 meV per magnetic atom when they are relaxed from this order's own structure. The comparison of the orders is with that state, on a finer k-mesh than the other final runs', on whose own mesh it lies 0.9 meV per magnetic atom above this one.", "The electrons with a U may settle in several states, and this is the lowest that a search found in this cell. The orbitals with a U have less symmetry than the starting structure, and the atoms were free to follow."]}}